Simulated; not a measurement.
{"formula": "Sc2TiMnSi2", "space_group": "P-4m2", "property": "relaxed structure and formation energy", "method": {"name": "r²SCAN", "program": "dft", "known_error": "On magnetic metals in our tests, it missed measured formation enthalpies by 0.08 eV per atom and volumes by 2% on average. Its competing phases and elements may have used any of our builds. Put on one zero, their energies agreed within 0.13 meV per atom in nine of ten, but about one magnetic run in fifty ended in another state."}, "notes": ["A learned potential took the relaxation's first steps, and DFT finished it. No distortion of lower symmetry was looked for, except any that an order of spins or orbitals brings, so the crystal may be unstable against one.", "The hull is built from a list of measured and predicted phases of these elements, in the same method. Most of those were relaxed by a learned potential and then loosely by DFT, which in a few left the potential's cell as it was.", "In our tests the cohesive energies of 22 transition metals missed by 0.4 eV per atom on average, and a compound carries its elements' errors in proportion.", "The states at the Fermi level are averaged over about 0.1 eV.", "Our list of phases has no other structure of this formula, so none was compared.", "r²SCAN can give a metal moments that are too large, or that the real one lacks, and can choose the wrong order."], "values": {"formation_energy_eV_per_atom": -0.712, "energy_above_hull_meV_per_atom": 1, "cohesive_energy_eV_per_atom": 4.93, "band_gap_eV": 0.0, "states_at_fermi_level_per_eV_per_atom": 0.53, "unenhanced_sommerfeld_coefficient_mJ_per_K2_per_mol_of_atoms": 1.26, "density_g_per_cm3": 3.97, "volume_Å3_per_atom": 17.37, "magnetic_order": "ferrimagnetic", "kind_of_order_is_decided_in_this_method": true, "net_moment_μB_per_formula_unit": 1.35, "dimensions_of_bonding": 3, "is_polar": false, "nearest_neighbours_Å": {"Mn–Si": 2.61, "Ti–Si": 2.61, "Sc–Si": 2.8}, "neighbours": {"Sc": "5 Si (4 at 2.80 and 1 at 2.85 Å), 2 Ti at 3.10 Å, 2 Mn at 3.10 Å and 4 Sc at 3.48 Å", "Ti": "4 Si at 2.61 Å, 4 Mn at 2.72 Å and 4 Sc at 3.10 Å [cuboctahedron]", "Mn": "4 Si at 2.61 Å, 4 Ti at 2.72 Å and 4 Sc at 3.10 Å [cuboctahedron]", "Si": "2 Ti at 2.61 Å, 2 Mn at 2.61 Å and 5 Sc (4 at 2.80 and 1 at 2.85 Å)"}, "shortest_distances_of_other_pairs_Å": {"Ti–Ti": 3.85, "Mn–Mn": 3.85, "Si–Si": 3.85}, "lowest_mixture_of_other_formulas": [{"formula": "ScMnSi", "space_group": "Pnma", "share_of_atoms": 0.357, "formation_energy_eV_per_atom": -0.679, "structure_is_by_analogy": true}, {"formula": "Sc5Si3", "space_group": "P6_3/mcm", "share_of_atoms": 0.305, "formation_energy_eV_per_atom": -0.81, "structure_is_from": "the Materials Project"}, {"formula": "Ti5Si3", "space_group": "P6_3/mcm", "share_of_atoms": 0.267, "formation_energy_eV_per_atom": -0.802, "structure_is_from": "the Materials Project"}, {"formula": "ScMn2", "space_group": "Fd-3m", "share_of_atoms": 0.071, "formation_energy_eV_per_atom": -0.138, "structure_is_by_analogy": true}], "energy_above_that_mixture_meV_per_atom": 1}, "structure": {"cell": {"a": 3.848, "c": 7.039}, "sites": [["Sc", "2g", 0, 0.5, 0.3454], ["Ti", "1a", 0, 0, 0], ["Mn", "1b", 0.5, 0.5, 0], ["Si", "2g", 0, 0.5, 0.7498]], "relaxed_in": "r²SCAN", "before_relaxation": {"source": "a calculated one from the Open Quantum Materials Database", "space_group": "P-4m2", "cell": {"a": 3.792, "c": 7.044}, "sites": [["Sc", "2g", 0, 0.5, 0.3467], ["Ti", "1a", 0, 0, 0], ["Mn", "1b", 0.5, 0.5, 0], ["Si", "2g", 0, 0.5, 0.7521]]}}, "notes_on_the_results": {"notes": ["The formation energy is relative to hcp Sc (ferromagnetic in r²SCAN, unlike the real metal; the moments lower that metal by about 40 meV per Sc atom), ω-Ti (lower in r²SCAN than its usual form), antiferromagnetic δ-Mn (lower in r²SCAN than its usual form) and diamond Si."]}, "run_times": {"relaxation_and_ground_state": ["The learned potential PET-OMat, first guess at the structure, which DFT may not use (6 atoms): 8 s on 4 vCPUs (Intel Xeon).", "r²SCAN single point, 2 runs (6 atoms, spin-polarised): 15 s (100 k-points) and 28 s (392 k-points, light settings) on 4 vCPUs (AMD EPYC).", "r²SCAN relaxation, 3 runs (spin-polarised): from 14 s (6 atoms, 384 k-points, 5 steps) to 32 s (12 atoms, 192 k-points, 5 steps) on 16 vCPUs (AMD EPYC), summing to 63 s.", "r²SCAN single point, 8 runs (spin-polarised): from 8 s (6 atoms, 400 k-points, light settings) to 28 s (6 atoms, 810 k-points) on 4 vCPUs (AMD EPYC), summing to 2.6 min.", "r²SCAN single point, 4 runs (spin-polarised): from 12 s (12 atoms, 250 k-points, light settings) to 16 s (12 atoms, 216 k-points, light settings) on 16 vCPUs (AMD EPYC), summing to 55 s.", "r²SCAN single point with band energies (6 atoms, 810 k-points, bands at 205 k-points, spin-polarised): 14 s on 16 vCPUs (AMD EPYC).", "Together these used 49 vCPU-minutes."]}}